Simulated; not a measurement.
{"formula": "Bi4Se3S3", "space_group": "Pmc2_1", "property": "point defect", "of": {"defect": "F on Se's site", "site": ["Se", "2a", 0, 0.0469, 0.7099]}, "method": {"name": "HSE06 supercell at one k-point, with the atoms held where r²SCAN+rVV10 left them after a search in PBEsol, and corrected for its size", "program": "VASP 6.6.1, with our DFT code for the band gap and the permittivities, and pydefect 0.10.1 for the correction", "known_error": "Twenty donors' levels were 0.13 eV from measured ones on average, but the eight deeper than 0.1 eV were 0.3 off and the worst 1.2."}, "notes": ["Charges from +1 to −1 were calculated, in a supercell of 60 atoms whose images lie 11.3 Å apart. There, at one mean-value k-point, away from Γ, VASP relaxed 13 defect structures with PBEsol, and then, with r²SCAN+rVV10, the best at each charge that the defect held. A relaxation stops, often at its first step in the second functional, once it is predicted to gain under 4 meV more in the first or 8 meV in the second, and that gain is counted. One that runs out of steps may have up to 50 meV left. The size correction (after Kumagai and Oba) uses a static permittivity of 20 to 107 by axis. Of three sites it is on the one that is lowest at a charge of +1, by 0.19 and 0.24 eV in PBEsol. Its other charges were started only there, and on another site its levels may differ.", "Only the nearest neighbours are listed, so longer bonds may be left out.", "The remaining notes are on the crystal's structure and ground state.", "Without spin–orbit coupling, the gap in r²SCAN+rVV10 of a compound of Pb, Bi or Po can be far wider than the real one, as it is in PbTe and Bi₂Te₃.", "With spin–orbit coupling a gap in r²SCAN+rVV10 is usually too narrow, so it needn't be nearer the real one than the gap without."], "caution": "Some of these results are doubtful; see the notes after them.", "values": {"host_band_gap_eV": 1.68, "stable_charges": [1, -1], "further_charges_may_be_stable": true, "transition_levels": [{"charges": "+1/-1", "above_valence_band_eV": 1.67, "below_conduction_band_eV": 0.02}]}, "structure": {"cell": {"a": 4.062, "b": 11.312, "c": 11.572}, "sites": [["Bi", "2a", 0, 0.0877, 0], ["Bi", "2a", 0, 0.2911, 0.3265], ["Bi", "2b", 0.5, 0.2114, 0.6505], ["Bi", "2b", 0.5, 0.4215, 0.9702], ["Se", "2a", 0, 0.0469, 0.7099], ["Se", "2a", 0, 0.3846, 0.5433], ["Se", "2b", 0.5, 0.1177, 0.4337], ["S", "2a", 0, 0.3075, 0.8651], ["S", "2b", 0.5, 0.1991, 0.1063], ["S", "2b", 0.5, 0.4456, 0.2738]], "relaxed_in": "r²SCAN+rVV10", "starting_structure": "a calculated one from the Materials Project"}, "ground_state": {"method": "r²SCAN+rVV10", "program": "our DFT code", "energy_above_hull_meV_per_atom": 11, "magnetic_order": "none"}, "notes_on_the_results": {"notes": ["VASP then ran HSE06 on two of the defect's structures and on the perfect cell, with the atoms held. Those are the states that were stable in r²SCAN or might become so, and the hybrid hasn't tested any other charge. The valence-band top is the perfect cell's highest level, moved by r²SCAN's step from its k-point to the true top, and the gap of 1.7 eV is HSE06's by our DFT code. These values leave out spin–orbit coupling, which narrows the ground state's gap by 0.51 eV.", "As the Fermi level rises through the gap, the defect's charge goes from +1 to −1. (+1/−1) lies 1.67 eV above the valence-band top and 0.02 eV below the conduction-band bottom. It takes more than one electron at once, but there the charge 0 lies 0.01 eV higher by a hydrogen-like estimate, so near that a negative U isn't shown.", "Counting from the valence-band top, the study from r²SCAN+rVV10's energies, in the same gap, has (+1/−1) at 1.61 eV.", "At a charge of +1, it has 3 Bi at 2.44 to 2.77 Å and 1 S at 3.38 Å, where Se had 4 Bi at 2.84 to 3.39 Å and 1 S at 3.45 Å (of which 1 Bi is now 4.10 Å away), and lies 0.8 Å off the site. At a charge of −1, it has 2 Bi at 2.23 to 2.72 Å and 1 S at 2.99 Å, where Se had 4 Bi at 2.84 to 3.39 Å and 1 S at 3.45 Å (of which 2 Bi are now 3.22 to 3.39 Å away), and lies 1.3 Å off the site.", "The level (+1/−1) lies so near the conduction-band bottom that the charge −1 may not be stable."]}, "run_times": {"this_property": ["Our DFT code, r²SCAN single point, 2 runs (20 atoms): 25 s (20 k-points) and 49 s (84 k-points) on 4 vCPUs (AMD EPYC).", "Our DFT code, r²SCAN single point with band energies, 2 runs (20 atoms, 20 k-points): 19 s (bands at 18 k-points) and 28 s (bands at 59 k-points) on 16 vCPUs (AMD EPYC).", "Our DFT code, r²SCAN single point with band energies, 2 runs (20 atoms): 31 s (20 k-points, bands at 7 k-points) and 41 s (63 k-points, bands at 4 k-points) on 4 vCPUs (AMD EPYC).", "Our DFT code, HSE06 single point with band energies (20 atoms, 32 k-points, bands at 3 k-points): 3.5 min on 32 vCPUs (AMD EPYC).", "Our DFT code, r²SCAN DFPT Γ-point phonons, permittivity and Born charges with their ground state (20 atoms, 40 k-points, further k-points of its own for the field's response): 5.7 min on 16 vCPUs (AMD EPYC).", "pydefect, finite-size charge corrections, 14 runs: 2 to 3 s each on 4 vCPUs, summing to 39 s.", "Its runs, timed or not, include those on the perfect crystal, and the semilocal search for the defect's structures."]}}